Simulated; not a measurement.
{"formula": "Ni2RhPt3", "space_group": "Cmmm", "property": "magnetocrystalline anisotropy and orbital moments", "method": {"name": "r²SCAN with spin–orbit coupling, in the projected form, by second variation, summed by tetrahedra, without the spins' canting", "program": "dft", "known_error": "On 20 ferromagnetic metals in our tests, given their measured structures and orders, it had the measured easy direction for 16 and the anisotropy constant within a factor of two for 10, but another order can reverse its sign. r²SCAN has no unique form for spins that can tilt. On 60 random magnets with small cells, in the DFT code but with smearing, older PAW data and coarser k-meshes, the spin–orbit part in its multicollinear form, which we trust less, differed from the projected form's by a median of 21%, and had the other sign for 6."}, "notes": ["The anisotropy field is 2K/M, the magnetic hardness is √(K/μ₀M²), and the bound on the energy product is for a coercivity as large as that field.", "With so heavy an element, second variation can be a third off a self-consistent result.", "The anisotropy is for 0 K, and includes the dipolar energy. We haven't tested the orbital moments against measurements.", "An element's sites are numbered as they come in the structure.", "The remaining notes are on the crystal's structure and ground state.", "The magnetic orders were compared without spin–orbit coupling, which is strong on Rh, and can change which is lowest.", "r²SCAN can give a metal moments that are too large, or that the real one lacks, and can choose the wrong order."], "structure": {"cell": {"a": 3.836, "b": 11.504, "c": 7.44}, "sites": [["Ni", "2a", 0, 0, 0], ["Ni", "2d", 0, 0, 0.5], ["Ni", "4i", 0, 0.3323, 0], ["Rh", "4j", 0, 0.3335, 0.5], ["Pt", "4l", 0, 0.5, 0.2408], ["Pt", "8n", 0, 0.1655, 0.2394]], "relaxed_in": "r²SCAN", "starting_structure": "a calculated one from the Alexandria database"}, "values": {"anisotropy_constant_MJ_per_m3": 3.79, "anisotropy_energy_meV_per_magnetic_atom": 0.65, "easy_axis": "c", "hard_axis": "b", "direction_is_clear_of_the_k_point_error": true, "anisotropy_field_T": 16, "magnetic_hardness_parameter": 3.72, "bound_on_the_energy_product_kJ_per_m3": 68, "spin_magnetisation_T": 0.59, "orbital_moments_μB": {"spins along c": {"Ni1": 0.044, "Ni2": 0.037, "Ni3": 0.047, "Rh": 0.075, "Pt1": 0.09, "Pt2": 0.089}, "spins along a": {"Ni1": 0.022, "Ni2": 0.027, "Ni3": 0.016, "Rh": 0.041, "Pt1": 0.112, "Pt2": 0.112}}}, "ground_state": {"method": "r²SCAN", "program": "dft", "energy_above_hull_meV_per_atom": 17, "magnetic_order": "ferromagnetic"}, "notes_on_the_results": {"notes": ["Spin–orbit coupling is added to the collinear state by second variation. In r²SCAN the spin moments within atomic spheres are Ni1 1.04, Ni2 1.04, Ni3 1.00, Rh 1.00, Pt1 0.44, Pt2 0.43 μB. The magnetic atoms are taken to be those of Ni1, Ni2, Ni3 and Rh.", "The easiest direction is c. Spins along a cost 0.65 meV per magnetic atom more, and along b, the hardest, 1.06. The barrier between the first two is K = 3.79 MJ/m³, to within about 0.24 from the k-points and how they are summed.", "In meV per magnetic atom, the energy along a less that along c is made of +0.73 from spin–orbit coupling in second variation with smearing, −0.08 from removing the smearing and +0.00 from the dipolar fields between the atoms (without a sample's shape). Half the change in each element's spin–orbit energy is Ni +0.31, Rh −0.43, Pt +0.85. That splits what two elements cause together equally between them, and would add up to the first part if second order were exact.", "Orbital moments are means over a site's atoms, projected on orthogonalised (Löwdin) atomic orbitals, in second variation, and positive where parallel to the atom's spin.", "The dipolar part is summed over the spin density of the run without spin–orbit coupling. It leaves out each atom's field on itself, taking an atom to be all the points that lie nearest to it.", "In its projected form, r²SCAN sees the spin density only along the direction that is being tested, so a tilt of the spins away from that direction has no exchange field. Symmetry lets the spins cant when they lie along some of these directions. The projected form leaves out the energy of that canting, which can exceed the whole anisotropy, and reverse its sign.", "The finest k-mesh has 8,100 points. The directions' energies are summed on it by tetrahedra, which have no smearing but converge more slowly with the k-mesh. The density, the spin and orbital moments and the elements' shares have a Gaussian smearing of 0.1 eV. The PAW data and the cutoff, of 627 eV, are the defaults of the DFT code."]}, "run_times": {"this_property": ["r²SCAN single point (12 atoms, 300 k-points, spin-polarised): 39 s on 8 vCPUs (Intel Xeon).", "NumPy and SciPy, dipolar sum over the spin density: 5 s on 8 vCPUs (Intel Xeon).", "r²SCAN single point with force-theorem magnetic anisotropy, continued from the converged state, 2 runs (12 atoms, 300 k-points, spin-polarised): 5.2 min (2,400-point k-mesh for the non-self-consistent bands) and 12 min (8,100-point k-mesh for the non-self-consistent bands) on 8 vCPUs (Intel Xeon).", "Together these used 2.3 vCPU-hours."]}}